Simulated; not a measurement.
{"formula": "La2Rh3PtIn2", "space_group": "P3m1", "property": "plasma frequency and Fermi velocity", "method": {"name": "r²SCAN", "program": "The DFT code and BoltzTraP2 26.3.1", "known_error": "In our tests on 28 metals, its plasma frequencies missed the measured ones by 13% in the median and were mostly too high, most of all in the magnets Fe and FeSn, at 1.7 and 2.6 times the measured."}, "notes": ["BoltzTraP2 interpolated the bands from 396 irreducible k-points. The sums over the Fermi surface are at 300 K, without spin–orbit coupling. The plasma frequency is Drude's, unscreened. All electrons are taken to have one mean free path λ, which isn't calculated. Correlations that make electrons heavier are left out."], "structure": {"cell": {"a": 4.571, "c": 9.378}, "sites": [["La", "1a", 0, 0, 0], ["La", "1b", "1/3", "2/3", 0.4912], ["Rh", "1a", 0, 0, 0.3222], ["Rh", "1a", 0, 0, 0.6666], ["Rh", "1b", "1/3", "2/3", 0.1695], ["Pt", "1b", "1/3", "2/3", 0.8241], ["In", "1c", "2/3", "1/3", 0.2458], ["In", "1c", "2/3", "1/3", 0.7402]], "relaxed_in": "r²SCAN", "starting_structure": "a calculated one from the Open Quantum Materials Database"}, "values": {"plasma_frequency_eV": 3.56, "rms_fermi_velocity_1e5_m_per_s": 4.45, "resistivity_times_mean_free_path_1e-16_ohm_m2": 18.3, "lowest_plasma_frequency_eV": 2.64, "highest_plasma_frequency_eV": 3.94, "resistivity_times_mean_free_path_along_best_axis_1e-16_ohm_m2": 15.5, "resistivity_times_mean_free_path_along_worst_axis_1e-16_ohm_m2": 29.2}, "ground_state": {"method": "r²SCAN", "program": "dft", "energy_above_hull_meV_per_atom": 79, "magnetic_order": "none"}, "notes_on_the_results": {"notes": ["The plasma frequency is 3.94 eV in the ab plane and 2.64 along c, with a root mean square of 3.56. On their own k-mesh, these sums have 0.52 states per eV and atom at the Fermi level.", "The resistivity times λ is 15.5 × 10⁻¹⁶ Ω m² in the ab plane and 29.2 along c, with a harmonic mean of 18.3."]}, "run_times": {"this_property": ["r²SCAN single point with band energies (8 atoms, 375 k-points, bands at 58 k-points): 26 s on 4 vCPUs (Intel Xeon).", "r²SCAN single point with band energies, 4 runs (8 atoms, 375 k-points): from 19 s (bands at 165 k-points) to 36 s (bands at 320 k-points) on 16 vCPUs (Intel Xeon), summing to 1.8 min.", "BoltzTraP2, band interpolation and Boltzmann transport, 3 runs (8 atoms, 5 bands): from 4 s (58 irreducible k-points) to 5 s (396 irreducible k-points) on 4 vCPUs (AMD EPYC), summing to 13 s.", "Together these used 31 vCPU-minutes."]}}